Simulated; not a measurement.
{"formula": "Fe0.25Y0.75Pd3", "space_group": "Pm-3m", "property": "random alloy", "of": {"alloy": "Fe1-xYxPd3", "x": 0.75}, "method": {"name": "r²SCAN on a special quasirandom cell of 64 atoms, at 0 K and without the entropy of mixing", "program": "The DFT code, and icet 4.0 for the arrangement", "known_error": "We have no test on such alloys, and in our tests on eight alloys of two metals, the mixing energy missed the measured or fitted one by 17 meV per atom on average, and by 48 in Cu–Au."}, "notes": ["In our tests on metals, r²SCAN made strong magnets' moments 14% too large on average, and gave moments to many that have no magnetic order, which can also shift a mixing energy.", "The cell holds only 4 Fe atoms, so it is a rough stand-in for a random alloy.", "The distances are means over each shared site's 12 nearest atoms.", "r²SCAN puts the magnetic metals Cr, Fe and Co too low in energy beside many of their compounds, so one that has been made can seem unstable, most of all where that element is among its competing phases. In our tests, the formation energies of CoSb, Co₂P, Zr₂Co, HfCo₂, FeGe, FeSi and Cr₃Si lay about 0.1 to 0.2 eV per atom above measured ones, but those of Pt's alloys with Cr or Fe (CrPt₃, FePt, FePt₃ and Fe₃Pt) lay about as far below."], "values": {"mixing_energy_meV_per_atom": 25.8, "interaction_parameter_eV_per_shared_site": 0.551, "formation_energy_eV_per_atom": -0.675, "net_spin_moment_μB_per_atom": 0.26, "mean_sizes_of_spin_moments_in_atomic_spheres_μB": {"Fe": 3.65, "Pd": 0.07}, "density_g_per_cm3": 10.06, "volume_Å3_per_atom": 16.49, "volume_above_vegards_law_percent": 0.3, "mean_nearest_neighbour_distances_Å": {"Fe–Pd": 2.79, "Y–Pd": 2.88}}, "structure": {"cell": {"a": 4.041}, "sites": [[{"Fe": 0.25, "Y": 0.75}, "1a", 0, 0, 0], ["Pd", "3c", 0, 0.5, 0.5]], "relaxed_in": "r²SCAN", "starting_structure": "one between the relaxed FePd3 and YPd3, both begun in the structure of FePd3, which is a calculated one from the Materials Project"}, "ground_state": {"method": "r²SCAN", "program": "dft", "energy_above_hull_meV_per_atom": 26}, "notes_on_the_results": {"notes": ["The mixing energy takes the end members on the cell's own k-points, and would be 26.8 meV per atom with them on their usual meshes. In our tests on small cells of metals, the k-points left errors of up to 4 meV per atom in the mixing energy.", "The cell's spins were started in the ferromagnetic order that was found for FePd3. No other start was tried, so a lower state may exist, and a real alloy's spins may be disordered. The mixing energy is taken from each end member's own lowest state, which for YPd3 has no moments.", "The structure is the supercell's average, in FePd3's symmetry, and the atoms lie up to 0.13 Å from its sites. A learned potential took the relaxation's first steps, and DFT finished it.", "The formation energy is relative to hcp Y (ferromagnetic in r²SCAN, unlike the real metal; the moments lower that metal by about 40 meV per Y atom), ferromagnetic bcc Fe and fcc Pd (ferromagnetic in r²SCAN, unlike the real metal; the moments lower that metal by about 10 meV per Pd atom)."]}, "run_times": {"this_property": ["r²SCAN single point, 10 runs: from 3 s (4 atoms, 256 k-points, spin-polarised) to 41 s (16 atoms, 256 k-points, spin-polarised, light settings) on 4 vCPUs, summing to 2.1 min.", "r²SCAN relaxation, 3 runs (spin-polarised, 5 steps): from 14 s (4 atoms, 686 k-points) to 55 s (4 atoms, 3,456 k-points) on 4 vCPUs, summing to 97 s.", "r²SCAN single point (4 atoms, 686 k-points, spin-polarised, light settings): 8 s on 4 vCPUs (AMD EPYC).", "r²SCAN single point with band energies (4 atoms, 3,456 k-points, bands at 140 k-points, spin-polarised): 20 s on 4 vCPUs (Intel Xeon Platinum 8375C).", "The learned potential PET-MAD, first guess at the structure, which DFT may not use (4 atoms): 11 s on 4 vCPUs (AMD EPYC).", "r²SCAN single point, 6 runs (4 atoms): from 3 s (128 k-points, spin-polarised) to 6 s (12×12×12 k-mesh, spin-polarised) on 4 vCPUs (AMD EPYC), summing to 27 s.", "r²SCAN single point (64 atoms, 108 k-points, spin-polarised): 12 min on 16 vCPUs (AMD EPYC).", "r²SCAN relaxation, 2 runs (4 atoms): 4 s (9×9×9 k-mesh, 2 steps) and 9 s (3,456 k-points, 4 steps) on 4 vCPUs (AMD EPYC).", "r²SCAN relaxation (64 atoms, 60 k-points, spin-polarised, 3 steps): 7.0 min on 16 vCPUs (AMD EPYC).", "r²SCAN single point with band energies (4 atoms, 686 k-points, bands at 140 k-points): 5 s on 4 vCPUs (AMD EPYC).", "The learned potential PET-OMat, relaxations of the shaken end members, with the choice of their supercell (64 atoms): 23 s on 4 vCPUs (AMD EPYC).", "icet and the learned potential PET-OMat, search for a special quasirandom structure, and its relaxation to start DFT from (64 atoms): 25 s on 4 vCPUs (AMD EPYC).", "Together these used 5.6 vCPU-hours.", "Its runs, timed or not, include those on its pure end members."]}}